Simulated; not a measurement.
{"formula": "Cs2Li2UTe4", "space_group": "C2/m", "property": "a calculation that gave no result", "of": {"calculation": "an absorption spectrum", "settings": {"gap": "HSE06", "wavelength": 589, "thickness": 500}}, "method": {"name": "an absorption spectrum, for the crystal as relaxed in r²SCAN+rVV10", "program": "dft"}, "notes": ["The remaining notes are on the crystal's structure and ground state.", "A partly filled 5f shell has several states in r²SCAN, and a calculation can end in one that is up to 0.1 eV per atom above the lowest, with another gap and another ranking of the magnetic orders. In our tests, r²SCAN's volumes for metals with moments on uranium ran from 4% too small to 7% too large.", "With spin–orbit coupling a gap in r²SCAN+rVV10 is usually too narrow, so it needn't be nearer the real one than the gap without.", "r²SCAN+rVV10 can choose the wrong magnetic order, or give one to a crystal that really has none."], "caution": "The crystal's structure or ground state is in some doubt; see the notes after the results.", "structure": {"cell": {"a": 16.732, "b": 4.606, "c": 8.731, "beta": 108.88}, "sites": [["Cs", "4i", 0.1367, 0, 0.5639], ["Li", "4i", 0.3196, 0, 0.0138], ["U", "2a", 0, 0, 0], ["Te", "4i", 0.192, 0, 0.164], ["Te", "4i", 0.4845, 0, 0.227]], "relaxed_in": "r²SCAN+rVV10", "starting_structure": "a calculated one from the Alexandria database"}, "ground_state": {"method": "r²SCAN+rVV10", "program": "dft", "energy_above_hull_meV_per_atom": 0, "magnetic_order": "antiferromagnetic", "kind_of_order_is_decided_in_this_method": false}, "notes_on_the_results": {"notes": ["The electrons settled in another state when the spectrum was calculated.", "The remaining notes are on the crystal's structure and ground state.", "The ground state's moments on uranium are the spins alone, without the orbital moments that spin–orbit coupling brings. The real moments on uranium, and their order, may be quite different, and in many such metals they vanish.", "The magnetic order is undecided, since the lowest states are too close to rank with confidence.", "In r²SCAN+rVV10, a gap as narrow as this crystal's is often half the real one, or less."]}, "run_times": {"this_calculation": ["r²SCAN+rVV10 single point with independent-particle optics, stopped by an error (18 atoms, 144 k-points, 132 empty bands, spin-polarised): 4.8 min on 16 vCPUs (Intel Xeon).", "r²SCAN+rVV10 single point with independent-particle optics (18 atoms, 144 k-points, 1 k-point for the optics, 55 empty bands, spin-polarised): 4.6 min on 16 vCPUs (Intel Xeon).", "Together these used 2.5 vCPU-hours."]}}